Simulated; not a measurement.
{"formula": "V2O3", "space_group": "Iba2", "property": "shifts of the vibrations at Γ with pressure", "method": {"name": "harmonic modes at Γ, from force constants by displacements in r²SCAN+U, in cells with 2% less and more volume, with the shape and atoms relaxed, in the same magnetic order", "program": "The DFT code, with our own scripts for the modes and their slopes", "known_error": "We haven't tested a magnet's slopes against measurement, but in 14 insulators without moments, half of 62 measured slopes, all under 10 cm⁻¹ per GPa, were met within 0.4."}, "notes": ["A Grüneisen parameter is −d ln ν/d ln V, and a slope is that times the frequency over the bulk modulus, both at zero pressure and 0 K.", "In our tests, two codes' Grüneisen parameters differed by up to 0.15 for lines above 170 cm⁻¹, and mostly by up to 0.4 for those from 90 to 150, and none under 90 was compared. For a line near 90 cm⁻¹ that pressure softens fast, they were −5.9 and −4.4.", "Polar modes are taken at their transverse frequencies.", "The remaining notes are on the crystal's structure and ground state.", "The crystal's structure is within 0.1 Å of space group Ibca.", "In our tests on oxides, the gap in r²SCAN with a U missed measured ones by 0.5 eV on average, and was about as often too wide as too narrow.", "r²SCAN+U can choose the wrong magnetic order, or give one to a crystal that really has none.", "With a U, an order of the d orbitals can distort a crystal far more than it really does."], "caution": "The crystal's structure or ground state is in some doubt; see the notes after the results.", "structure": {"cell": {"a": 9.404, "b": 9.488, "c": 9.328}, "sites": [["V", "4a", 0, 0, 0], ["V", "4b", 0, 0.5, 0.0611], ["V", "8c", 0.0017, 0.2492, 0.2802], ["V", "8c", 0.2168, 0.2499, 0.0297], ["V", "8c", 0.2489, 0.4688, 0.7807], ["O", "8c", 0.0931, 0.3915, 0.9057], ["O", "8c", 0.0944, 0.1076, 0.154], ["O", "8c", 0.1318, 0.3501, 0.6345], ["O", "8c", 0.1328, 0.1482, 0.4271], ["O", "8c", 0.1401, 0.1211, 0.8761], ["O", "8c", 0.1408, 0.3791, 0.1835]], "relaxed_in": "r²SCAN+U (U = 1 eV on V)", "starting_structure": "a calculated one from the Materials Project"}, "values": {"highest_mode_slope_cm-1_per_GPa": 4.0, "highest_mode_gruneisen_parameter": 1.26, "least_gruneisen_parameter_of_modes_from_50_cm-1": -1.3, "modes": [{"frequency_cm-1": 152, "symmetry": "A1", "allowed_in": "Raman and infrared", "gruneisen_parameter": -0.9, "slope_cm-1_per_GPa": -0.6, "kinetic_energy_and_motion": "V 81%, O 19%"}, {"frequency_cm-1": 155, "symmetry": "B1", "allowed_in": "Raman and infrared", "gruneisen_parameter": -1.3, "slope_cm-1_per_GPa": -0.9, "kinetic_energy_and_motion": "V 76%, O 24%"}, {"frequency_cm-1": 157, "symmetry": "A2", "allowed_in": "Raman", "gruneisen_parameter": -0.8, "slope_cm-1_per_GPa": -0.6, "kinetic_energy_and_motion": "V 83%, O 17%"}, {"frequency_cm-1": 158, "symmetry": "B2", "allowed_in": "Raman and infrared", "gruneisen_parameter": -0.9, "slope_cm-1_per_GPa": -0.7, "kinetic_energy_and_motion": "V 78%, O 22%"}, {"frequency_cm-1": 164, "symmetry": "B2", "allowed_in": "Raman and infrared", "gruneisen_parameter": -0.5, "slope_cm-1_per_GPa": -0.3, "kinetic_energy_and_motion": "V 82%, O 18%"}, {"frequency_cm-1": 172, "symmetry": "B1", "allowed_in": "Raman and infrared", "gruneisen_parameter": -0.46, "slope_cm-1_per_GPa": -0.4, "kinetic_energy_and_motion": "V 83%, O 17%"}, {"frequency_cm-1": 178, "symmetry": "A2", "allowed_in": "Raman", "gruneisen_parameter": -0.66, "slope_cm-1_per_GPa": -0.6, "kinetic_energy_and_motion": "V 83%, O 17%"}, {"frequency_cm-1": 186, "symmetry": "B1", "allowed_in": "Raman and infrared", "gruneisen_parameter": -0.01, "slope_cm-1_per_GPa": 0.0, "kinetic_energy_and_motion": "V 83%, O 17%"}, {"frequency_cm-1": 189, "symmetry": "A2", "allowed_in": "Raman", "gruneisen_parameter": 0.35, "slope_cm-1_per_GPa": 0.3, "kinetic_energy_and_motion": "V 83%, O 17%"}, {"frequency_cm-1": 190, "symmetry": "B2", "allowed_in": "Raman and infrared", "gruneisen_parameter": -0.04, "slope_cm-1_per_GPa": 0.0, "kinetic_energy_and_motion": "V 83%, O 17%"}, {"frequency_cm-1": 192, "symmetry": "B1", "allowed_in": "Raman and infrared", "gruneisen_parameter": 0.14, "slope_cm-1_per_GPa": 0.1, "kinetic_energy_and_motion": "V 84%, O 16%"}, {"frequency_cm-1": 196, "symmetry": "A1", "allowed_in": "Raman and infrared", "gruneisen_parameter": -0.24, "slope_cm-1_per_GPa": -0.2, "kinetic_energy_and_motion": "V 82%, O 18%"}, {"frequency_cm-1": 197, "symmetry": "A2", "allowed_in": "Raman", "gruneisen_parameter": 0.14, "slope_cm-1_per_GPa": 0.1, "kinetic_energy_and_motion": "V 82%, O 18%"}, {"frequency_cm-1": 202, "symmetry": "A2", "allowed_in": "Raman", "gruneisen_parameter": 0.3, "slope_cm-1_per_GPa": 0.3, "kinetic_energy_and_motion": "V 80%, O 20%"}, {"frequency_cm-1": 206, "symmetry": "B2", "allowed_in": "Raman and infrared", "gruneisen_parameter": -0.26, "slope_cm-1_per_GPa": -0.2, "kinetic_energy_and_motion": "V 81%, O 19%"}, {"frequency_cm-1": 214, "symmetry": "A1", "allowed_in": "Raman and infrared", "gruneisen_parameter": 1.19, "slope_cm-1_per_GPa": 1.2, "kinetic_energy_and_motion": "V 78%, O 22%"}, {"frequency_cm-1": 236, "symmetry": "A2", "allowed_in": "Raman", "gruneisen_parameter": 0.86, "slope_cm-1_per_GPa": 0.9, "kinetic_energy_and_motion": "V 83%, O 17%"}, {"frequency_cm-1": 237, "symmetry": "B1", "allowed_in": "Raman and infrared", "gruneisen_parameter": 0.7, "slope_cm-1_per_GPa": 0.8, "kinetic_energy_and_motion": "V 85%"}, {"frequency_cm-1": 238, "symmetry": "A1", "allowed_in": "Raman and infrared", "gruneisen_parameter": 0.82, "slope_cm-1_per_GPa": 0.9, "kinetic_energy_and_motion": "V 82%, O 18%"}, {"frequency_cm-1": 240, "symmetry": "B2", "allowed_in": "Raman and infrared", "gruneisen_parameter": 0.81, "slope_cm-1_per_GPa": 0.9, "kinetic_energy_and_motion": "V 84%, O 16%"}, {"frequency_cm-1": 245, "symmetry": "B1", "allowed_in": "Raman and infrared", "gruneisen_parameter": 0.96, "slope_cm-1_per_GPa": 1.1, "kinetic_energy_and_motion": "V 85%, O 15%"}, {"frequency_cm-1": 245, "symmetry": "B2", "allowed_in": "Raman and infrared", "gruneisen_parameter": 1.03, "slope_cm-1_per_GPa": 1.2, "kinetic_energy_and_motion": "V 84%, O 16%"}, {"frequency_cm-1": 255, "symmetry": "B1", "allowed_in": "Raman and infrared", "gruneisen_parameter": 1.11, "slope_cm-1_per_GPa": 1.3, "kinetic_energy_and_motion": "V 80%, O 20%"}, {"frequency_cm-1": 256, "symmetry": "A1", "allowed_in": "Raman and infrared", "gruneisen_parameter": 1.13, "slope_cm-1_per_GPa": 1.4, "kinetic_energy_and_motion": "V 88%"}, {"frequency_cm-1": 256, "symmetry": "B2", "allowed_in": "Raman and infrared", "gruneisen_parameter": 1.08, "slope_cm-1_per_GPa": 1.3, "kinetic_energy_and_motion": "V 77%, O 23%"}, {"frequency_cm-1": 259, "symmetry": "A1", "allowed_in": "Raman and infrared", "gruneisen_parameter": 1.06, "slope_cm-1_per_GPa": 1.3, "kinetic_energy_and_motion": "V 72%, O 28%"}, {"frequency_cm-1": 262, "symmetry": "B2", "allowed_in": "Raman and infrared", "gruneisen_parameter": 0.96, "slope_cm-1_per_GPa": 1.2, "kinetic_energy_and_motion": "V 94%"}, {"frequency_cm-1": 265, "symmetry": "A1", "allowed_in": "Raman and infrared", "gruneisen_parameter": 0.93, "slope_cm-1_per_GPa": 1.1, "kinetic_energy_and_motion": "V 86%"}, {"frequency_cm-1": 269, "symmetry": "B1", "allowed_in": "Raman and infrared", "gruneisen_parameter": 1.2, "slope_cm-1_per_GPa": 1.5, "kinetic_energy_and_motion": "V 91%"}, {"frequency_cm-1": 273, "symmetry": "A1", "allowed_in": "Raman and infrared", "gruneisen_parameter": 1.01, "slope_cm-1_per_GPa": 1.3, "kinetic_energy_and_motion": "V 77%, O 23%"}, {"frequency_cm-1": 308, "symmetry": "B1", "allowed_in": "Raman and infrared", "gruneisen_parameter": 1.37, "slope_cm-1_per_GPa": 2.0, "kinetic_energy_and_motion": "V 75%, O 25%"}, {"frequency_cm-1": 308, "symmetry": "A2", "allowed_in": "Raman", "gruneisen_parameter": 1.04, "slope_cm-1_per_GPa": 1.5, "kinetic_energy_and_motion": "V 81%, O 19%"}, {"frequency_cm-1": 309, "symmetry": "B2", "allowed_in": "Raman and infrared", "gruneisen_parameter": 1.47, "slope_cm-1_per_GPa": 2.1, "kinetic_energy_and_motion": "V 66%, O 34%"}, {"frequency_cm-1": 317, "symmetry": "B2", "allowed_in": "Raman and infrared", "gruneisen_parameter": 1.32, "slope_cm-1_per_GPa": 2.0, "kinetic_energy_and_motion": "V 71%, O 29%"}, {"frequency_cm-1": 319, "symmetry": "A2", "allowed_in": "Raman", "gruneisen_parameter": 1.31, "slope_cm-1_per_GPa": 2.0, "kinetic_energy_and_motion": "V 73%, O 27%"}, {"frequency_cm-1": 322, "symmetry": "A2", "allowed_in": "Raman", "gruneisen_parameter": 1.22, "slope_cm-1_per_GPa": 1.8, "kinetic_energy_and_motion": "V 78%, O 22%"}, {"frequency_cm-1": 323, "symmetry": "B2", "allowed_in": "Raman and infrared", "gruneisen_parameter": 1.32, "slope_cm-1_per_GPa": 2.0, "kinetic_energy_and_motion": "V 59%, O 41%"}, {"frequency_cm-1": 324, "symmetry": "A2", "allowed_in": "Raman", "gruneisen_parameter": 1.54, "slope_cm-1_per_GPa": 2.3, "kinetic_energy_and_motion": "V 73%, O 27%"}, {"frequency_cm-1": 325, "symmetry": "B1", "allowed_in": "Raman and infrared", "gruneisen_parameter": 1.37, "slope_cm-1_per_GPa": 2.1, "kinetic_energy_and_motion": "V 74%, O 26%"}, {"frequency_cm-1": 328, "symmetry": "B1", "allowed_in": "Raman and infrared", "gruneisen_parameter": 1.16, "slope_cm-1_per_GPa": 1.8, "kinetic_energy_and_motion": "V 71%, O 29%"}, {"frequency_cm-1": 329, "symmetry": "A2", "allowed_in": "Raman", "gruneisen_parameter": 1.53, "slope_cm-1_per_GPa": 2.4, "kinetic_energy_and_motion": "V 76%, O 24%"}, {"frequency_cm-1": 332, "symmetry": "A1", "allowed_in": "Raman and infrared", "gruneisen_parameter": 1.53, "slope_cm-1_per_GPa": 2.4, "kinetic_energy_and_motion": "V 76%, O 24%"}, {"frequency_cm-1": 354, "symmetry": "B2", "allowed_in": "Raman and infrared", "gruneisen_parameter": 1.23, "slope_cm-1_per_GPa": 2.0, "kinetic_energy_and_motion": "O 60%, V 40%"}, {"frequency_cm-1": 360, "symmetry": "A2", "allowed_in": "Raman", "gruneisen_parameter": 1.36, "slope_cm-1_per_GPa": 2.3, "kinetic_energy_and_motion": "O 82%, V 18%"}, {"frequency_cm-1": 362, "symmetry": "B1", "allowed_in": "Raman and infrared", "gruneisen_parameter": 1.37, "slope_cm-1_per_GPa": 2.3, "kinetic_energy_and_motion": "O 74%, V 26%"}, {"frequency_cm-1": 367, "symmetry": "B1", "allowed_in": "Raman and infrared", "gruneisen_parameter": 1.42, "slope_cm-1_per_GPa": 2.5, "kinetic_energy_and_motion": "O 80%, V 20%"}, {"frequency_cm-1": 367, "symmetry": "B2", "allowed_in": "Raman and infrared", "gruneisen_parameter": 1.46, "slope_cm-1_per_GPa": 2.5, "kinetic_energy_and_motion": "O 72%, V 28%"}, {"frequency_cm-1": 372, "symmetry": "B2", "allowed_in": "Raman and infrared", "gruneisen_parameter": 1.51, "slope_cm-1_per_GPa": 2.6, "kinetic_energy_and_motion": "O 85%; stretches V–O"}, {"frequency_cm-1": 372, "symmetry": "B1", "allowed_in": "Raman and infrared", "gruneisen_parameter": 1.34, "slope_cm-1_per_GPa": 2.3, "kinetic_energy_and_motion": "O 93%"}, {"frequency_cm-1": 373, "symmetry": "A1", "allowed_in": "Raman and infrared", "gruneisen_parameter": 1.49, "slope_cm-1_per_GPa": 2.6, "kinetic_energy_and_motion": "O 93%"}, {"frequency_cm-1": 378, "symmetry": "A2", "allowed_in": "Raman", "gruneisen_parameter": 1.88, "slope_cm-1_per_GPa": 3.3, "kinetic_energy_and_motion": "O 87%; stretches V–O"}, {"frequency_cm-1": 385, "symmetry": "A1", "allowed_in": "Raman and infrared", "gruneisen_parameter": 1.4, "slope_cm-1_per_GPa": 2.5, "kinetic_energy_and_motion": "O 81%, V 19%"}, {"frequency_cm-1": 390, "symmetry": "A2", "allowed_in": "Raman", "gruneisen_parameter": 1.6, "slope_cm-1_per_GPa": 2.9, "kinetic_energy_and_motion": "O 84%, V 16%; stretches V–O"}, {"frequency_cm-1": 392, "symmetry": "A1", "allowed_in": "Raman and infrared", "gruneisen_parameter": 1.26, "slope_cm-1_per_GPa": 2.3, "kinetic_energy_and_motion": "O 80%, V 20%"}, {"frequency_cm-1": 394, "symmetry": "B2", "allowed_in": "Raman and infrared", "gruneisen_parameter": 1.49, "slope_cm-1_per_GPa": 2.8, "kinetic_energy_and_motion": "O 78%, V 22%; stretches V–O"}, {"frequency_cm-1": 395, "symmetry": "A1", "allowed_in": "Raman and infrared", "gruneisen_parameter": 1.84, "slope_cm-1_per_GPa": 3.4, "kinetic_energy_and_motion": "O 68%, V 32%; stretches V–O"}, {"frequency_cm-1": 400, "symmetry": "B2", "allowed_in": "Raman and infrared", "gruneisen_parameter": 1.75, "slope_cm-1_per_GPa": 3.3, "kinetic_energy_and_motion": "O 62%, V 38%; stretches V–O"}, {"frequency_cm-1": 404, "symmetry": "A1", "allowed_in": "Raman and infrared", "gruneisen_parameter": 1.22, "slope_cm-1_per_GPa": 2.3, "kinetic_energy_and_motion": "O 54%, V 46%"}, {"frequency_cm-1": 407, "symmetry": "A2", "allowed_in": "Raman", "gruneisen_parameter": 1.56, "slope_cm-1_per_GPa": 3.0, "kinetic_energy_and_motion": "O 79%, V 21%; stretches V–O"}, {"frequency_cm-1": 408, "symmetry": "B1", "allowed_in": "Raman and infrared", "gruneisen_parameter": 1.75, "slope_cm-1_per_GPa": 3.3, "kinetic_energy_and_motion": "O 81%, V 19%; stretches V–O"}, {"frequency_cm-1": 410, "symmetry": "B1", "allowed_in": "Raman and infrared", "gruneisen_parameter": 1.2, "slope_cm-1_per_GPa": 2.3, "kinetic_energy_and_motion": "O 57%, V 43%"}, {"frequency_cm-1": 416, "symmetry": "B1", "allowed_in": "Raman and infrared", "gruneisen_parameter": 1.74, "slope_cm-1_per_GPa": 3.4, "kinetic_energy_and_motion": "O 56%, V 44%; stretches V–O"}, {"frequency_cm-1": 418, "symmetry": "A1", "allowed_in": "Raman and infrared", "gruneisen_parameter": 1.46, "slope_cm-1_per_GPa": 2.9, "kinetic_energy_and_motion": "O 76%, V 24%; stretches V–O"}, {"frequency_cm-1": 419, "symmetry": "B2", "allowed_in": "Raman and infrared", "gruneisen_parameter": 1.4, "slope_cm-1_per_GPa": 2.7, "kinetic_energy_and_motion": "V 56%, O 44%"}, {"frequency_cm-1": 419, "symmetry": "B1", "allowed_in": "Raman and infrared", "gruneisen_parameter": 1.55, "slope_cm-1_per_GPa": 3.0, "kinetic_energy_and_motion": "O 58%, V 42%; stretches V–O"}, {"frequency_cm-1": 420, "symmetry": "B2", "allowed_in": "Raman and infrared", "gruneisen_parameter": 1.89, "slope_cm-1_per_GPa": 3.7, "kinetic_energy_and_motion": "O 78%, V 22%; stretches V–O"}, {"frequency_cm-1": 421, "symmetry": "A1", "allowed_in": "Raman and infrared", "gruneisen_parameter": 1.35, "slope_cm-1_per_GPa": 2.7, "kinetic_energy_and_motion": "O 87%"}, {"frequency_cm-1": 424, "symmetry": "B2", "allowed_in": "Raman and infrared", "gruneisen_parameter": 1.52, "slope_cm-1_per_GPa": 3.0, "kinetic_energy_and_motion": "O 66%, V 34%; stretches V–O"}, {"frequency_cm-1": 425, "symmetry": "B1", "allowed_in": "Raman and infrared", "gruneisen_parameter": 1.77, "slope_cm-1_per_GPa": 3.5, "kinetic_energy_and_motion": "O 81%, V 19%; stretches V–O"}, {"frequency_cm-1": 427, "symmetry": "A1", "allowed_in": "Raman and infrared", "gruneisen_parameter": 1.68, "slope_cm-1_per_GPa": 3.4, "kinetic_energy_and_motion": "O 65%, V 35%; stretches V–O"}, {"frequency_cm-1": 432, "symmetry": "A1", "allowed_in": "Raman and infrared", "gruneisen_parameter": 1.77, "slope_cm-1_per_GPa": 3.6, "kinetic_energy_and_motion": "O 71%, V 29%; stretches V–O"}, {"frequency_cm-1": 433, "symmetry": "B2", "allowed_in": "Raman and infrared", "gruneisen_parameter": 1.84, "slope_cm-1_per_GPa": 3.7, "kinetic_energy_and_motion": "O 81%, V 19%; stretches V–O"}, {"frequency_cm-1": 433, "symmetry": "B1", "allowed_in": "Raman and infrared", "gruneisen_parameter": 1.7, "slope_cm-1_per_GPa": 3.5, "kinetic_energy_and_motion": "O 70%, V 30%; stretches V–O"}, {"frequency_cm-1": 433, "symmetry": "A2", "allowed_in": "Raman", "gruneisen_parameter": 1.38, "slope_cm-1_per_GPa": 2.8, "kinetic_energy_and_motion": "O 89%"}, {"frequency_cm-1": 436, "symmetry": "B1", "allowed_in": "Raman and infrared", "gruneisen_parameter": 1.84, "slope_cm-1_per_GPa": 3.8, "kinetic_energy_and_motion": "O 74%, V 26%; stretches V–O"}, {"frequency_cm-1": 441, "symmetry": "A2", "allowed_in": "Raman", "gruneisen_parameter": 1.69, "slope_cm-1_per_GPa": 3.5, "kinetic_energy_and_motion": "O 86%; stretches V–O"}, {"frequency_cm-1": 442, "symmetry": "A1", "allowed_in": "Raman and infrared", "gruneisen_parameter": 1.75, "slope_cm-1_per_GPa": 3.6, "kinetic_energy_and_motion": "O 75%, V 25%; stretches V–O"}, {"frequency_cm-1": 446, "symmetry": "A2", "allowed_in": "Raman", "gruneisen_parameter": 1.22, "slope_cm-1_per_GPa": 2.5, "kinetic_energy_and_motion": "O 90%"}, {"frequency_cm-1": 449, "symmetry": "B2", "allowed_in": "Raman and infrared", "gruneisen_parameter": 1.95, "slope_cm-1_per_GPa": 4.1, "kinetic_energy_and_motion": "O 72%, V 28%; stretches V–O"}, {"frequency_cm-1": 465, "symmetry": "A2", "allowed_in": "Raman", "gruneisen_parameter": 1.4, "slope_cm-1_per_GPa": 3.1, "kinetic_energy_and_motion": "O 90%; stretches V–O"}, {"frequency_cm-1": 471, "symmetry": "A1", "allowed_in": "Raman and infrared", "gruneisen_parameter": 1.63, "slope_cm-1_per_GPa": 3.6, "kinetic_energy_and_motion": "O 83%, V 17%; stretches V–O"}, {"frequency_cm-1": 471, "symmetry": "A2", "allowed_in": "Raman", "gruneisen_parameter": 1.6, "slope_cm-1_per_GPa": 3.5, "kinetic_energy_and_motion": "O 81%, V 19%; stretches V–O"}, {"frequency_cm-1": 475, "symmetry": "B1", "allowed_in": "Raman and infrared", "gruneisen_parameter": 1.64, "slope_cm-1_per_GPa": 3.6, "kinetic_energy_and_motion": "O 89%; stretches V–O"}, {"frequency_cm-1": 476, "symmetry": "A2", "allowed_in": "Raman", "gruneisen_parameter": 1.52, "slope_cm-1_per_GPa": 3.4, "kinetic_energy_and_motion": "O 78%, V 22%; stretches V–O"}, {"frequency_cm-1": 478, "symmetry": "B2", "allowed_in": "Raman and infrared", "gruneisen_parameter": 1.37, "slope_cm-1_per_GPa": 3.1, "kinetic_energy_and_motion": "O 89%; stretches V–O"}, {"frequency_cm-1": 481, "symmetry": "A1", "allowed_in": "Raman and infrared", "gruneisen_parameter": 1.21, "slope_cm-1_per_GPa": 2.7, "kinetic_energy_and_motion": "O 92%; stretches V–O"}, {"frequency_cm-1": 488, "symmetry": "B1", "allowed_in": "Raman and infrared", "gruneisen_parameter": 1.15, "slope_cm-1_per_GPa": 2.6, "kinetic_energy_and_motion": "O 93%; stretches V–O"}, {"frequency_cm-1": 493, "symmetry": "B2", "allowed_in": "Raman and infrared", "gruneisen_parameter": 1.24, "slope_cm-1_per_GPa": 2.9, "kinetic_energy_and_motion": "O 93%; stretches V–O"}, {"frequency_cm-1": 503, "symmetry": "B2", "allowed_in": "Raman and infrared", "gruneisen_parameter": 1.18, "slope_cm-1_per_GPa": 2.8, "kinetic_energy_and_motion": "O 91%; stretches V–O"}, {"frequency_cm-1": 505, "symmetry": "A2", "allowed_in": "Raman", "gruneisen_parameter": 1.41, "slope_cm-1_per_GPa": 3.3, "kinetic_energy_and_motion": "O 89%; stretches V–O"}, {"frequency_cm-1": 505, "symmetry": "B1", "allowed_in": "Raman and infrared", "gruneisen_parameter": 1.43, "slope_cm-1_per_GPa": 3.4, "kinetic_energy_and_motion": "O 96%; stretches V–O"}, {"frequency_cm-1": 507, "symmetry": "A1", "allowed_in": "Raman and infrared", "gruneisen_parameter": 1.67, "slope_cm-1_per_GPa": 4.0, "kinetic_energy_and_motion": "O 94%; stretches V–O"}, {"frequency_cm-1": 513, "symmetry": "B2", "allowed_in": "Raman and infrared", "gruneisen_parameter": 1.74, "slope_cm-1_per_GPa": 4.2, "kinetic_energy_and_motion": "O 92%; stretches V–O"}, {"frequency_cm-1": 515, "symmetry": "B1", "allowed_in": "Raman and infrared", "gruneisen_parameter": 1.82, "slope_cm-1_per_GPa": 4.4, "kinetic_energy_and_motion": "O 92%; stretches V–O"}, {"frequency_cm-1": 516, "symmetry": "B2", "allowed_in": "Raman and infrared", "gruneisen_parameter": 1.81, "slope_cm-1_per_GPa": 4.4, "kinetic_energy_and_motion": "O 97%; stretches V–O"}, {"frequency_cm-1": 518, "symmetry": "A2", "allowed_in": "Raman", "gruneisen_parameter": 1.44, "slope_cm-1_per_GPa": 3.5, "kinetic_energy_and_motion": "O 83%, V 17%; stretches V–O"}, {"frequency_cm-1": 520, "symmetry": "B1", "allowed_in": "Raman and infrared", "gruneisen_parameter": 1.57, "slope_cm-1_per_GPa": 3.8, "kinetic_energy_and_motion": "O 94%; stretches V–O"}, {"frequency_cm-1": 522, "symmetry": "A1", "allowed_in": "Raman and infrared", "gruneisen_parameter": 1.62, "slope_cm-1_per_GPa": 4.0, "kinetic_energy_and_motion": "O 92%; stretches V–O"}, {"frequency_cm-1": 531, "symmetry": "A2", "allowed_in": "Raman", "gruneisen_parameter": 1.71, "slope_cm-1_per_GPa": 4.3, "kinetic_energy_and_motion": "O 96%; stretches V–O"}, {"frequency_cm-1": 554, "symmetry": "B2", "allowed_in": "Raman and infrared", "gruneisen_parameter": 1.64, "slope_cm-1_per_GPa": 4.3, "kinetic_energy_and_motion": "O 95%; stretches V–O"}, {"frequency_cm-1": 555, "symmetry": "B1", "allowed_in": "Raman and infrared", "gruneisen_parameter": 1.64, "slope_cm-1_per_GPa": 4.3, "kinetic_energy_and_motion": "O 96%; stretches V–O"}, {"frequency_cm-1": 568, "symmetry": "B1", "allowed_in": "Raman and infrared", "gruneisen_parameter": 0.97, "slope_cm-1_per_GPa": 2.6, "kinetic_energy_and_motion": "O 91%; stretches V–O"}, {"frequency_cm-1": 569, "symmetry": "A1", "allowed_in": "Raman and infrared", "gruneisen_parameter": 1.65, "slope_cm-1_per_GPa": 4.4, "kinetic_energy_and_motion": "O 94%; stretches V–O"}, {"frequency_cm-1": 576, "symmetry": "A2", "allowed_in": "Raman", "gruneisen_parameter": 1.33, "slope_cm-1_per_GPa": 3.6, "kinetic_energy_and_motion": "O 94%; stretches V–O"}, {"frequency_cm-1": 583, "symmetry": "A2", "allowed_in": "Raman", "gruneisen_parameter": 1.15, "slope_cm-1_per_GPa": 3.1, "kinetic_energy_and_motion": "O 92%; stretches V–O"}, {"frequency_cm-1": 583, "symmetry": "B2", "allowed_in": "Raman and infrared", "gruneisen_parameter": 1.04, "slope_cm-1_per_GPa": 2.8, "kinetic_energy_and_motion": "O 92%; stretches V–O"}, {"frequency_cm-1": 629, "symmetry": "B2", "allowed_in": "Raman and infrared", "gruneisen_parameter": 1.33, "slope_cm-1_per_GPa": 3.9, "kinetic_energy_and_motion": "O 89%; stretches V–O"}, {"frequency_cm-1": 630, "symmetry": "A1", "allowed_in": "Raman and infrared", "gruneisen_parameter": 1.3, "slope_cm-1_per_GPa": 3.8, "kinetic_energy_and_motion": "O 98%; stretches V–O"}, {"frequency_cm-1": 631, "symmetry": "A1", "allowed_in": "Raman and infrared", "gruneisen_parameter": 1.28, "slope_cm-1_per_GPa": 3.8, "kinetic_energy_and_motion": "O 98%; stretches V–O"}, {"frequency_cm-1": 632, "symmetry": "B1", "allowed_in": "Raman and infrared", "gruneisen_parameter": 1.35, "slope_cm-1_per_GPa": 4.0, "kinetic_energy_and_motion": "O 89%; stretches V–O"}, {"frequency_cm-1": 637, "symmetry": "A1", "allowed_in": "Raman and infrared", "gruneisen_parameter": 1.33, "slope_cm-1_per_GPa": 4.0, "kinetic_energy_and_motion": "O 91%; stretches V–O"}, {"frequency_cm-1": 652, "symmetry": "A1", "allowed_in": "Raman and infrared", "gruneisen_parameter": 1.27, "slope_cm-1_per_GPa": 3.9, "kinetic_energy_and_motion": "O 98%; stretches V–O"}, {"frequency_cm-1": 654, "symmetry": "A2", "allowed_in": "Raman", "gruneisen_parameter": 1.33, "slope_cm-1_per_GPa": 4.1, "kinetic_energy_and_motion": "O 92%; stretches V–O"}, {"frequency_cm-1": 662, "symmetry": "A2", "allowed_in": "Raman", "gruneisen_parameter": 1.22, "slope_cm-1_per_GPa": 3.8, "kinetic_energy_and_motion": "O 92%; stretches V–O"}, {"frequency_cm-1": 666, "symmetry": "B1", "allowed_in": "Raman and infrared", "gruneisen_parameter": 1.24, "slope_cm-1_per_GPa": 3.9, "kinetic_energy_and_motion": "O 92%; stretches V–O"}, {"frequency_cm-1": 667, "symmetry": "B2", "allowed_in": "Raman and infrared", "gruneisen_parameter": 1.26, "slope_cm-1_per_GPa": 3.9, "kinetic_energy_and_motion": "O 92%; stretches V–O"}, {"frequency_cm-1": 675, "symmetry": "A2", "allowed_in": "Raman", "gruneisen_parameter": 1.26, "slope_cm-1_per_GPa": 4.0, "kinetic_energy_and_motion": "O 90%; stretches V–O"}], "bulk_modulus_GPa": 213, "percent_change_of_axes_for_1_percent_of_volume": {"a": 0.33, "b": 0.32, "c": 0.35}}, "measured": ["Measured on V2O3 (karelianite, corundum type, R-3c): bulk modulus 175 GPa (300 K).", "Measured on V2O3 (R-3c): bulk modulus 175 GPa (powder, X-ray diffraction under hydrostatic compression)."], "ground_state": {"method": "r²SCAN+U", "program": "dft", "energy_above_hull_meV_per_atom": 0, "magnetic_order": "antiferromagnetic", "kind_of_order_is_decided_in_this_method": false}, "notes_on_the_results": {"notes": ["A separate calculation of its harmonic spectrum, by frozen waves, found no imaginary mode at its own wavevectors.", "The remaining notes are on the crystal's structure and ground state.", "The crystal's relaxation began in space group Ia-3 with 40 atoms in the primitive cell, and didn't keep that symmetry.", "The magnetic order is undecided, since the lowest states are too close to rank with confidence."]}, "run_times": {"this_property": ["r²SCAN+U relaxation in a fixed cell, 6 runs (40 atoms, 96 k-points, spin-polarised): from 1.9 min (2 steps) to 5.7 min (5 steps) on 16 vCPUs (AMD EPYC), summing to 22 min.", "r²SCAN+U finite-difference Γ-point phonons with their ground state, 3 runs (40 atoms, 4×4×4 k-mesh, spin-polarised): 2.1 to 2.7 h each on 16 vCPUs (AMD EPYC), summing to 6.9 h.", "Together these used 116 vCPU-hours."]}}